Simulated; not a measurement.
{"subject": "A step of wet etching: the Si–O bond of Si(OH)₃–OSi(OH)₃, attacked in water by HCl, with 3 further water molecules", "context": "The cluster is a free molecule that stands for one site of SiO₂, with no lattice to hold it. The etchant is met in hydrochloric acid and the SC-2 clean. Clusters and etchants are crossed systematically, so this needn't be a workable etch, and one step's rate isn't a film's etch rate.", "cluster_smiles": "O[Si](O)(O)[O:2][Si:1](O)(O)O", "etchant_smiles": "[ClH:3]", "numbered_atoms": "1 is the centre, 2 leaves it, and 3 or an atom like it attacks. Protons on N, O, S and halogens are free to move, so the names are of the starting forms.", "total_charge": 0, "method": {"search": "A learned potential (OrbMol-v2), with a correction for the solvent that we fitted to DFT, searched at random for the complexes, intermediates and saddles, with protons passing directly or by way of the other molecules. It kept only paths on which the named etchant breaks the named bond, though a water may bind the centre too, and which leave the cluster's other bonds whole. So an attack by another of the molecules, on another bond or on a capping group may be faster. Most of that search ran on a quicker network that we taught to copy the potential, which then refined the lowest. All structures are closed shells, so no path by way of radicals, or of the solid's own electrons and holes, was searched.", "structures_and_vibrations": "B3LYP-D4 in PySCF, in a C-PCM continuum of water with SMD's radii (but at least 2 Å for metals), then converged the lowest candidates, followed each saddle downhill to both its ends by relaxations in short steps, and gave the vibrations, by differences of its forces. Its basis is def2-SVP on H to F, and def2-TZVP on heavier atoms without the main groups' f functions, with diffuse functions on N, chalcogens and halogens. Every structure, vibration and energy here is from DFT or beyond. ", "energies": "Final energies are single points by PySCF, in the def2-TZVPD basis with density fitting, in SMD's continuum of water at 25 °C, with SMD18's radii for Br and I and at least 2 Å for each metal. Elements past Kr have def2's scalar-relativistic core potentials, and there is no other relativity, no spin–orbit coupling and no counterpoise correction. The second continuum is C-PCM, with 1.2 times the van der Waals radii (1.32 Å for H, and at least 2.4 Å for metals) and no surface tensions. The values in a vacuum are on the same structures. There most ions with two or more negative charges don't bind their last electrons, which only the basis holds in. CCSD(T) is a composite estimate of its basis limit in a vacuum, with ωB97M-V's solvation energy added: Hartree–Fock in quadruple zeta, MP2's correlation extrapolated from triple and quadruple zeta (both by PySCF), and Psi4's DLPNO-CCSD(T) less its local MP2 in triple zeta, with its normal cut-offs, but for a tight one on pairs and looser ones on triples. The bases are jun-cc-pV(n+d)Z for H, B to F and Al to Cl, cc-pwCVnZ for the d block, and aug-cc-pwCVnZ less its highest diffuse shell for the heavier p block, with core potentials from Cu on. The d block's outer cores and the heavier p block's d shells are correlated, and other cores are frozen. On 14 small reactions of ours, the local approximation was 0.014 eV (0.6% of their mean size) from canonical CCSD(T) on average, and at most 0.04 eV (3%), and bound every complex a little too weakly.", "charges_and_bond_orders": "Charges, Wiberg's bond orders (both in intrinsic atomic orbitals) and frontier levels are ωB97M-V's in SMD. Atoms are numbered by their lines in that point's own structure, and angles are in degrees.", "free_energies": "A free energy adds to each method's energy the zero-point and thermal terms of a rigid rotor and harmonic oscillator, with Grimme's free-rotor entropy for soft modes, at 1 mol/L. Each state is the lowest arrangement that was found for it, with no symmetry number or entropy of conformers, so values are for one bond. Changes of conformer and of hydrogen bonds, the moves of protons away from an intermediate's centre or within the reactants' and products' complexes, and a metal's uptake of water are all taken to be fast.", "barriers_and_rates": "The barrier is the largest rise in free energy along the path, from the separate reactants, their complex, or any intermediate that is reached before that rise's top. B3LYP-D4, with estimated thermal terms, judges which minima off the path are so reached. But where such a minimum seemed deep enough to raise the barrier, and its way in lay within about 30 kJ/mol of that top, ωB97M-V at 25 °C settles it for all methods. Every method's barrier is along the path that is lowest by ωB97M-V, which needn't be its own lowest. Rates are Eyring's, with no tunnelling or recrossing. The continuum is that of pure water at 25 °C at every temperature, which is a rough stand-in for a hot or concentrated bath, and its own entropy is counted in the energy. Bringing molecules together costs a gas's entropy here, so a barrier from the separate reactants probably grows too fast with temperature, by roughly 15 kJ/mol in 100 K, and these rates give no reliable activation energy."}, "known_errors": "These calculations missed their check against measurements, in every method. On 31 measured rates of molecules in water, ωB97M-V's barriers are 13 kJ/mol (17%) off on average, which is over a hundredfold in rate. It orders 49 of 53 clearly different pairs of molecules' rates rightly, but its differences are about as far off as the measured ones are large. Against 19 etch rates of Si, Ge and their compounds, each taken as one site's barrier, it's 27 kJ/mol (30%) off, and orders only 16 of 21 clear pairs rightly, so it doesn't predict selectivities. Its 22 activation energies are 30 kJ/mol (51%) too low on average. No molecule tested an oxidation, fluoride's attack on Si, or any bond of Si or Ge but Si–O, and nothing tested HfO₂, ZrO₂, a low-k film or any III–V compound but AlN. For Si–O bonds, ωB97M-V's barriers are 13 kJ/mol (19%) too high on average for four methylsiloxanes with H₃O⁺ and OH⁻, but 30 (30%) too low against six etch rates of silica. In our own tests, three new searches in place of the one, with an earlier and less thorough way of following them up, moved 102 barriers by 4 kJ/mol (6%) on average, 13 of them by over 10, and by at most 26. Converging and vibrating the structures again in a triple-zeta basis on every atom moved 21 smaller cases' barriers by 1.2 kJ/mol (1.4%) on average, and by at most 4. The forces leave out the grid's response. Adding it, on a finer grid, moved 34 structures' free energies by 0.3 kJ/mol on average (0.4% of a typical barrier), and by at most 3.", "separate_reactants": {"about": "The zero of every level is the cluster alone at 1 mol/L, and the etchant together with its waters at 1 mol/L, each in the continuum. That leaves out the coming together of Cl⁻ and H₃O⁺ from a dilute bath, whose free energy is +22 kJ/mol by ωB97M-V at 1 mol/L, from three waters round each.", "cluster": {"centre": "Si6", "centre's_charge": 1.98, "centre's_neighbours": [{"atoms": "Si6–O5", "group": "O(Si), which leaves", "length_ang": 1.624, "bond_order": 0.7, "charge": -1.03, "hydrogen_bonds_accepted": 0}, {"atoms": "Si6–O7", "group": "OH", "length_ang": 1.631, "bond_order": 0.75, "charge": -0.92, "hydrogen_bonds_accepted": 0, "angle_from_the_leaving_atom": 113}, {"atoms": "Si6–O8", "group": "OH", "length_ang": 1.633, "bond_order": 0.75, "charge": -0.92, "hydrogen_bonds_accepted": 0, "angle_from_the_leaving_atom": 106}, {"atoms": "Si6–O9", "group": "OH", "length_ang": 1.634, "bond_order": 0.76, "charge": -0.92, "hydrogen_bonds_accepted": 0, "angle_from_the_leaving_atom": 110}], "highest_filled_eV": -11.518, "lowest_empty_eV": 0.468}, "etchant_with_its_waters": {"molecules": "Cl⁻ + H₃O⁺ + 2 H₂O", "highest_filled_eV": -9.665}}, "mechanism": "associative: the centre takes a new group, and the bond breaks afterwards", "lowest_path_found": [{"point": "the reactants' complex", "molecules": "Si₂H₆O₇ + Cl⁻ + H₃O⁺ + 2 H₂O", "free_energy_at_25_C_kJ_per_mol": {"ωB97M-V": -1.3, "PBE0-D3(BJ)": -8.5, "r²SCAN-D4": -7.3, "LC-ωPBE-D3(BJ)": -1.0, "ωB97M-V in C-PCM": -0.8}, "energy_without_thermal_terms_by_ωB97M-V_kJ_per_mol": -68.5, "centre": "Si6", "centre's_charge": 1.96, "centre's_neighbours": [{"atoms": "Si6–O5", "group": "O(Si), which leaves", "length_ang": 1.626, "bond_order": 0.71, "charge": -1.02, "hydrogen_bonds_accepted": 0}, {"atoms": "Si6–O7", "group": "OH", "length_ang": 1.624, "bond_order": 0.78, "charge": -0.93, "hydrogen_bonds_accepted": 0, "angle_from_the_leaving_atom": 112}, {"atoms": "Si6–O8", "group": "OH", "length_ang": 1.628, "bond_order": 0.77, "charge": -0.91, "hydrogen_bonds_accepted": 0, "angle_from_the_leaving_atom": 106}, {"atoms": "Si6–O9", "group": "OH", "length_ang": 1.652, "bond_order": 0.7, "charge": -0.89, "hydrogen_bonds_accepted": 1, "angle_from_the_leaving_atom": 109}]}, {"point": "saddle 1", "what": "Between the two ends of its descents, Si6–Cl10 forms, H21 moves from O12 to O11 and H25 moves from O11 to O5.", "unstable_mode_per_cm": "308i", "that_mode_mostly_changes": ["O11–H25", "O5–H25"], "free_energy_at_25_C_kJ_per_mol": {"ωB97M-V": 65.4, "PBE0-D3(BJ)": 68.3, "r²SCAN-D4": 65.2, "LC-ωPBE-D3(BJ)": 69.1, "ωB97M-V in C-PCM": 59.9}, "energy_without_thermal_terms_by_ωB97M-V_kJ_per_mol": 0.2, "centre": "Si6", "centre's_charge": 1.8, "centre's_neighbours": [{"atoms": "Si6–O5", "group": "OH(Si), which leaves", "length_ang": 1.793, "bond_order": 0.46, "charge": -0.89, "hydrogen_bonds_accepted": 0}, {"atoms": "Si6–O7", "group": "OH", "length_ang": 1.661, "bond_order": 0.71, "charge": -0.88, "hydrogen_bonds_accepted": 1, "angle_from_the_leaving_atom": 92}, {"atoms": "Si6–O8", "group": "OH", "length_ang": 1.648, "bond_order": 0.74, "charge": -0.91, "hydrogen_bonds_accepted": 0, "angle_from_the_leaving_atom": 91}, {"atoms": "Si6–O9", "group": "OH", "length_ang": 1.65, "bond_order": 0.73, "charge": -0.89, "hydrogen_bonds_accepted": 0, "angle_from_the_leaving_atom": 90}, {"atoms": "Si6–Cl10", "group": "Cl", "length_ang": 2.424, "bond_order": 0.48, "charge": -0.61, "hydrogen_bonds_accepted": 0, "angle_from_the_leaving_atom": 179}], "other_changing_bonds": [{"atoms": "O5–H25", "length_ang": 1.139, "bond_order": 0.48}, {"atoms": "O11–H25", "length_ang": 1.296, "bond_order": 0.34}]}, {"point": "intermediate 1", "what": "an adduct", "molecules": "Si₂H₇O₇Cl + 3 H₂O", "free_energy_at_25_C_kJ_per_mol": {"ωB97M-V": 65.1, "PBE0-D3(BJ)": 69.3, "r²SCAN-D4": 67.1, "LC-ωPBE-D3(BJ)": 69.2, "ωB97M-V in C-PCM": 59.0}, "energy_without_thermal_terms_by_ωB97M-V_kJ_per_mol": -1.8, "centre": "Si6", "centre's_charge": 1.79, "centre's_neighbours": [{"atoms": "Si6–O5", "group": "OH(Si), which leaves", "length_ang": 1.82, "bond_order": 0.43, "charge": -0.87, "hydrogen_bonds_accepted": 0}, {"atoms": "Si6–O7", "group": "OH", "length_ang": 1.662, "bond_order": 0.7, "charge": -0.88, "hydrogen_bonds_accepted": 1, "angle_from_the_leaving_atom": 90}, {"atoms": "Si6–O8", "group": "OH", "length_ang": 1.649, "bond_order": 0.74, "charge": -0.91, "hydrogen_bonds_accepted": 0, "angle_from_the_leaving_atom": 90}, {"atoms": "Si6–O9", "group": "OH", "length_ang": 1.652, "bond_order": 0.72, "charge": -0.89, "hydrogen_bonds_accepted": 0, "angle_from_the_leaving_atom": 89}, {"atoms": "Si6–Cl10", "group": "Cl", "length_ang": 2.368, "bond_order": 0.53, "charge": -0.59, "hydrogen_bonds_accepted": 0, "angle_from_the_leaving_atom": 179}]}, {"point": "saddle 2", "what": "Between the two ends of its descents, Si6–O5 breaks.", "unstable_mode_per_cm": "83i", "that_mode_mostly_changes": ["O5–Si6"], "free_energy_at_25_C_kJ_per_mol": {"ωB97M-V": 78.3, "PBE0-D3(BJ)": 84.0, "r²SCAN-D4": 85.4, "LC-ωPBE-D3(BJ)": 81.6, "ωB97M-V in C-PCM": 75.8}, "energy_without_thermal_terms_by_ωB97M-V_kJ_per_mol": 14.3, "centre": "Si6", "centre's_charge": 1.76, "centre's_neighbours": [{"atoms": "Si6–O5", "group": "OH(Si), which leaves", "length_ang": 2.134, "bond_order": 0.26, "charge": -0.88, "hydrogen_bonds_accepted": 0}, {"atoms": "Si6–O7", "group": "OH", "length_ang": 1.632, "bond_order": 0.77, "charge": -0.93, "hydrogen_bonds_accepted": 0, "angle_from_the_leaving_atom": 87}, {"atoms": "Si6–O8", "group": "OH", "length_ang": 1.648, "bond_order": 0.74, "charge": -0.91, "hydrogen_bonds_accepted": 0, "angle_from_the_leaving_atom": 85}, {"atoms": "Si6–O9", "group": "OH", "length_ang": 1.656, "bond_order": 0.7, "charge": -0.89, "hydrogen_bonds_accepted": 1, "angle_from_the_leaving_atom": 82}, {"atoms": "Si6–Cl10", "group": "Cl", "length_ang": 2.186, "bond_order": 0.69, "charge": -0.49, "hydrogen_bonds_accepted": 0, "angle_from_the_leaving_atom": 177}]}, {"point": "the products' complex", "molecules": "SiH₄O₄ + SiH₃O₃Cl + 3 H₂O", "free_energy_at_25_C_kJ_per_mol": {"ωB97M-V": 50.5, "PBE0-D3(BJ)": 48.0, "r²SCAN-D4": 51.6, "LC-ωPBE-D3(BJ)": 51.4, "ωB97M-V in C-PCM": 52.8}, "energy_without_thermal_terms_by_ωB97M-V_kJ_per_mol": -16.2, "centre": "Si6", "centre's_charge": 1.77, "centre's_neighbours": [{"atoms": "Si6–O5", "group": "OH(Si), which leaves", "length_ang": 3.468, "bond_order": 0, "charge": -0.91, "hydrogen_bonds_accepted": 1}, {"atoms": "Si6–O7", "group": "OH", "length_ang": 1.618, "bond_order": 0.79, "charge": -0.92, "hydrogen_bonds_accepted": 0}, {"atoms": "Si6–O8", "group": "OH", "length_ang": 1.629, "bond_order": 0.75, "charge": -0.91, "hydrogen_bonds_accepted": 1}, {"atoms": "Si6–O9", "group": "OH", "length_ang": 1.64, "bond_order": 0.74, "charge": -0.9, "hydrogen_bonds_accepted": 1}, {"atoms": "Si6–Cl10", "group": "Cl", "length_ang": 2.063, "bond_order": 0.86, "charge": -0.37, "hydrogen_bonds_accepted": 0}]}], "barrier": {"at_25_C_kJ_per_mol": {"ωB97M-V": 79.6, "PBE0-D3(BJ)": 92.5, "r²SCAN-D4": 92.8, "LC-ωPBE-D3(BJ)": 82.5, "ωB97M-V in C-PCM": 76.5}, "range_over_the_methods_kJ_per_mol": 16.3, "that_range_as_percent_of_ωB97M-V's_barrier": 20, "by_ωB97M-V_it_runs": "from the reactants' complex to saddle 2", "its_parts_by_ωB97M-V_kJ_per_mol": {"energy_in_a_vacuum": 96.5, "the_continuum": -13.7, "zero_point_energy": -2.4, "thermal_enthalpy": 1.2, "minus_T_times_entropy": -2.0}, "the_same_rise_by_the_structures'_B3LYP-D4_kJ_per_mol": 102.6}, "rates": [{"celsius": 25, "barrier_by_ωB97M-V_kJ_per_mol": 79.6, "log10_of_the_rate_per_second_with_1_mol_per_L_of_etchant_with_its_parts_together": {"ωB97M-V": -1.2, "PBE0-D3(BJ)": -3.4, "r²SCAN-D4": -3.5, "LC-ωPBE-D3(BJ)": -1.7, "ωB97M-V in C-PCM": -0.6}}, {"celsius": 80, "barrier_by_ωB97M-V_kJ_per_mol": 88.4, "log10_of_the_rate_per_second_with_1_mol_per_L_of_etchant_with_its_parts_together": {"ωB97M-V": -0.2, "PBE0-D3(BJ)": -1.1, "r²SCAN-D4": -1.3, "LC-ωPBE-D3(BJ)": -0.7, "ωB97M-V in C-PCM": 0.2}}], "another_path": {"mechanism": "direct: no adduct of the new group was found to lie on the path", "points": ["the reactants' complex", {"point": "saddle 3", "what": "Between the two ends of its descents, Si6–Cl10 forms, Si6–O5 breaks and H26 moves from O13 to O5.", "unstable_mode_per_cm": "388i", "that_mode_mostly_changes": ["O13–H26", "O5–H26"], "free_energy_at_25_C_kJ_per_mol": {"ωB97M-V": 82.5, "PBE0-D3(BJ)": 85.6, "r²SCAN-D4": 84.8, "LC-ωPBE-D3(BJ)": 84.1, "ωB97M-V in C-PCM": 85.0}, "energy_without_thermal_terms_by_ωB97M-V_kJ_per_mol": 25.0, "centre": "Si6", "centre's_charge": 1.77, "centre's_neighbours": [{"atoms": "Si6–O5", "group": "OH(Si), which leaves", "length_ang": 1.898, "bond_order": 0.4, "charge": -0.91, "hydrogen_bonds_accepted": 0}, {"atoms": "Si6–O7", "group": "OH", "length_ang": 1.659, "bond_order": 0.73, "charge": -0.91, "hydrogen_bonds_accepted": 0, "angle_from_the_leaving_atom": 90}, {"atoms": "Si6–O8", "group": "OH", "length_ang": 1.644, "bond_order": 0.75, "charge": -0.92, "hydrogen_bonds_accepted": 0, "angle_from_the_leaving_atom": 92}, {"atoms": "Si6–O9", "group": "OH", "length_ang": 1.665, "bond_order": 0.69, "charge": -0.89, "hydrogen_bonds_accepted": 1, "angle_from_the_leaving_atom": 87}, {"atoms": "Si6–Cl10", "group": "Cl", "length_ang": 2.29, "bond_order": 0.58, "charge": -0.56, "hydrogen_bonds_accepted": 0, "angle_from_the_leaving_atom": 177}], "other_changing_bonds": [{"atoms": "O5–H26", "length_ang": 1.152, "bond_order": 0.47}, {"atoms": "O13–H26", "length_ang": 1.279, "bond_order": 0.36}]}, "the products' complex"], "barrier_at_25_C_kJ_per_mol": {"ωB97M-V": 83.7, "PBE0-D3(BJ)": 94.2, "r²SCAN-D4": 92.2, "LC-ωPBE-D3(BJ)": 85.1, "ωB97M-V in C-PCM": 85.8}}, "net_reaction": {"about": "That bond's reaction with the neutral reagent, between separate molecules in the continuum with no explicit water, each at 1 mol/L but for water, which is pure. Against eight measured equilibria, ωB97M-V's net reactions are 28 kJ/mol (109%) too favourable for the four in which HF replaces a borate's OH, and 6 (47%) off on average for the rest.", "smiles": "Cl + O[Si](O)(O)O[Si](O)(O)O >> O[Si](O)(O)Cl + O[Si](O)(O)O", "free_energy_at_25_C_kJ_per_mol": {"ωB97M-V": 9.8, "PBE0-D3(BJ)": 4.8, "r²SCAN-D4": 8.6, "LC-ωPBE-D3(BJ)": 9.8, "CCSD(T)": 12.0, "ωB97M-V in C-PCM": 16.2}, "energy_without_thermal_terms_by_ωB97M-V_kJ_per_mol": 16.4}, "other_saddles_or_held_points": {"about": "These are the structures' own B3LYP-D4 energies, with no thermal terms, above the reactants' complex. None is on the paths above.", "list": [{"between": ["the reactants' complex", "an adduct"], "is_a_saddle": true, "energy_kJ_per_mol": 68.2, "changing_bonds_ang": ["Si–O 2.28"]}, {"between": ["the reactants' complex", "an adduct"], "is_a_saddle": true, "energy_kJ_per_mol": 69.4, "changing_bonds_ang": ["Si–O 1.97", "O–H 1.20", "O–H 1.21"]}, {"between": ["an adduct", "a side reaction's product"], "is_a_saddle": true, "energy_kJ_per_mol": 90.2, "changing_bonds_ang": ["Si–O 2.55", "O–H 1.07", "O–H 1.42"]}, {"between": ["the reactants' complex", "an adduct"], "is_a_saddle": true, "energy_kJ_per_mol": 99.9, "changing_bonds_ang": ["Si–Cl 2.62"]}, {"between": ["intermediate 1", "an adduct"], "is_a_saddle": true, "energy_kJ_per_mol": 115.1, "changing_bonds_ang": ["O–H 1.21", "O–H 1.21"]}]}, "starts_in_the_search": 9748, "series": ["Si–OSi(OH)₃, with OH or F on the centre, in which what changes is the number of F groups on the centre", "Si(OH)–OSi(OH)₃, with OH or OSi(OH)₃ on the centre, in which what changes is the number of OSi(OH)₃ groups on the centre", "Si(OH)₃ bound to another Si through O, in which what changes is the group that leaves", "Si(OH)₃ bound to a glass's dopant through O, in which what changes is the group that leaves", "Si–OSi(OH)₃, with OH or CH₃ on the centre, in which what changes is the number of CH₃ groups on the centre", "M(OH)₃–OM(OH)₃, in which what changes is the element M", "M(OH)₃–OSi(OH)₃, in which what changes is the element M", "Si(OH)₃–OSi(OH)₃ with each etchant"], "structures_ang": {"the separate cluster": ["O -1.557 0.473 2.389", "Si -0.546 -0.387 1.442", "O -1.241 -1.705 0.764", "O 0.661 -0.760 2.476", "O -0.027 0.503 0.187", "Si 0.542 0.548 -1.333", "O -0.601 0.223 -2.450", "O 1.672 -0.627 -1.416", "O 1.112 2.045 -1.658", "H -2.380 0.815 2.008", "H -1.608 -2.391 1.341", "H 1.400 -1.299 2.157", "H -1.300 0.872 -2.620", "H 2.145 -0.771 -2.250", "H 1.728 2.463 -1.038"], "the reactants' complex": ["O -0.270 -2.615 -0.667", "Si 0.282 -1.313 -1.464", "O 0.817 -1.907 -2.886", "O -0.930 -0.228 -1.682", "O 1.500 -0.579 -0.661", "Si 1.953 0.327 0.611", "O 2.280 -0.568 1.926", "O 3.292 1.120 0.133", "O 0.718 1.354 0.999", "Cl -0.147 -2.458 2.450", "O -1.402 0.250 2.115", "O -2.938 -0.024 0.154", "O -0.363 2.393 -1.260", "H -0.277 -2.604 0.321", "H 0.995 -1.292 -3.614", "H -0.719 0.739 -1.650", "H -3.484 -0.823 0.225", "H 3.729 1.729 0.746", "H 0.332 1.868 0.242", "H 0.235 2.863 -1.864", "H -2.302 -0.193 -0.585", "H -0.611 0.760 1.745", "H 1.591 -1.217 2.210", "H -1.047 -0.673 2.321", "H -1.149 2.958 -1.181", "H -2.084 0.131 1.314"], "saddle 1": ["O 0.764 1.299 1.822", "Si 0.560 1.756 0.275", "O 1.797 2.674 -0.231", "O -0.781 2.637 0.019", "O 0.389 0.368 -0.667", "Si 1.477 -1.050 -0.803", "O 0.560 -1.914 0.279", "O 1.134 -1.192 -2.409", "O 2.744 -0.133 -0.275", "Cl 2.968 -2.954 -0.973", "O -1.794 0.118 -1.712", "O -2.845 0.867 0.614", "O -1.104 -0.675 2.082", "H 0.132 0.607 2.139", "H 2.653 2.222 -0.309", "H -1.635 2.216 0.271", "H 0.879 -2.811 0.462", "H 1.543 -1.955 -2.844", "H 3.584 -0.599 -0.150", "H -3.756 0.987 0.922", "H -2.406 0.302 -0.947", "H -1.957 -0.800 -1.986", "H -1.292 -1.190 2.881", "H -2.403 0.254 1.250", "H -0.613 0.233 -1.191", "H -0.596 -1.270 1.480"], "intermediate 1": ["O 0.756 1.239 1.839", "Si 0.565 1.703 0.294", "O 1.813 2.607 -0.210", "O -0.770 2.587 0.027", "O 0.394 0.310 -0.652", "Si 1.497 -1.130 -0.798", "O 0.518 -1.986 0.238", "O 1.184 -1.198 -2.415", "O 2.726 -0.196 -0.210", "Cl 2.954 -2.990 -0.958", "O -1.832 -0.059 -1.666", "O -2.835 0.868 0.667", "O -1.099 -0.737 2.084", "H 0.127 0.540 2.148", "H 2.666 2.145 -0.274", "H -1.624 2.166 0.285", "H 0.800 -2.896 0.412", "H 1.597 -1.941 -2.879", "H 3.573 -0.644 -0.070", "H -3.728 1.025 1.009", "H -2.005 0.521 -2.425", "H -2.431 0.250 -0.940", "H -1.282 -1.261 2.878", "H -2.396 0.238 1.287", "H -0.558 0.172 -1.138", "H -0.610 -1.330 1.465"], "saddle 2": ["O 1.571 1.125 1.351", "Si 1.245 1.408 -0.215", "O 2.607 1.568 -1.097", "O 0.394 2.799 -0.302", "O 0.342 0.158 -0.830", "Si 0.924 -1.859 -1.215", "O 0.057 -2.276 0.103", "O 0.160 -1.639 -2.659", "O 2.435 -1.217 -1.002", "Cl 1.560 -3.892 -1.704", "O -2.212 0.359 -0.748", "O -0.313 -0.588 2.222", "O -2.639 0.831 1.923", "H 0.937 0.516 1.811", "H 3.011 0.702 -1.297", "H 0.181 3.169 -1.172", "H -0.113 -1.613 0.816", "H -0.173 -0.744 -2.821", "H 3.172 -1.843 -1.076", "H -1.179 -0.111 2.219", "H -2.542 1.094 -1.288", "H -2.454 0.582 0.182", "H -3.461 0.495 2.316", "H -0.255 -1.041 3.076", "H -0.677 0.261 -0.803", "H -2.579 1.756 2.210"], "the products' complex": ["O -1.235 1.930 -1.096", "Si -1.632 1.166 0.283", "O -2.945 1.894 0.931", "O -2.125 -0.381 0.101", "O -0.301 1.225 1.255", "Si 1.461 -1.568 0.194", "O 1.258 -2.131 1.697", "O 0.112 -1.854 -0.672", "O 1.883 0.016 0.145", "Cl 3.053 -2.581 -0.639", "O -0.147 -0.496 3.355", "O 1.151 1.310 -2.247", "O 0.096 -1.050 -3.178", "H -0.361 1.759 -1.528", "H -2.938 2.856 1.038", "H -1.430 -1.026 -0.160", "H 0.753 -1.584 2.354", "H 0.089 -1.595 -1.646", "H 1.222 0.614 0.579", "H -0.324 0.706 2.098", "H 0.318 -0.197 4.154", "H -0.988 -0.866 3.671", "H 1.663 0.939 -1.497", "H 1.720 1.971 -2.670", "H 0.458 -0.145 -3.028", "H -0.810 -0.913 -3.495"], "saddle 3": ["O -1.670 -0.659 1.894", "Si -0.070 -0.615 1.637", "O 0.561 -0.160 3.071", "O 0.532 -2.034 1.081", "O 0.297 0.473 0.438", "Si 1.923 1.366 0.039", "O 1.164 2.828 0.229", "O 2.011 0.685 -1.454", "O 2.578 0.578 1.351", "Cl 3.897 2.464 -0.335", "O 0.172 -1.064 -2.649", "O -3.442 -0.686 -0.182", "O -1.375 0.676 -1.313", "H -2.318 -0.765 1.157", "H 1.486 0.135 2.973", "H 0.445 -2.825 1.634", "H 0.239 2.761 0.511", "H 1.341 0.027 -1.738", "H 3.505 0.794 1.529", "H -3.679 -1.527 -0.607", "H 0.089 -1.979 -2.338", "H 0.309 -1.127 -3.608", "H -0.981 0.049 -1.971", "H -4.286 -0.248 0.014", "H -2.211 0.247 -0.998", "H -0.517 0.605 -0.366"]}, "run_times": ["search by a learned potential (OrbMol-v2) plus a model of solvation (26 atoms): 799 s on 32 vCPUs (Intel Xeon).", "convergence of saddles, with the descents to their ends, by B3LYP-D4 in C-PCM water, in PySCF, 16 runs (26 atoms): 86 to 1,120 s each on 8 vCPUs (AMD EPYC, Intel Xeon).", "relaxation of the lowest candidates by B3LYP-D4 in C-PCM water, in PySCF, 4 runs (15 to 26 atoms): 286 to 407 s each on 8 vCPUs (AMD EPYC, Intel Xeon).", "vibrations by B3LYP-D4 in C-PCM water, in PySCF, 6 runs (26 atoms): 452 to 711 s each on 32 vCPUs (AMD EPYC, Intel Xeon).", "search by a learned potential (OrbMol-v2) plus a model of solvation, 2 runs (11 to 15 atoms): 124 to 152 s each on 16 vCPUs (AMD EPYC).", "vibrations by B3LYP-D4 in C-PCM water, in PySCF (15 atoms): 172 s on 16 vCPUs (AMD EPYC).", "relaxation of the lowest candidates by B3LYP-D4 in C-PCM water, in PySCF, 4 runs (2 to 11 atoms): 16 to 324 s each on 4 vCPUs (AMD EPYC).", "vibrations by B3LYP-D4 in C-PCM water, in PySCF, 4 runs (2 to 11 atoms): 7 to 170 s each on 4 vCPUs (AMD EPYC).", "search by a learned potential (OrbMol-v2) plus a model of solvation, 3 runs (2 to 9 atoms): 9 to 208 s each on 4 vCPUs (AMD EPYC, Intel Xeon).", "def2-TZVPD single points in PySCF, in four functionals in SMD water, and in ωB97M-V also in C-PCM and a vacuum, 6 runs (26 atoms): 551 to 726 s each on 8 vCPUs (AMD EPYC, Intel Xeon).", "def2-TZVPD single points in PySCF, in four functionals in SMD water, and in ωB97M-V also in C-PCM and a vacuum, 5 runs (2 to 15 atoms): 9 to 320 s each on 4 vCPUs (AMD EPYC, Intel Xeon)."]}